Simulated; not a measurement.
{"formula": "NaBaNdGe3O9", "space_group": "P2_12_12_1", "property": "orbital make-up of the electronic states", "method": {"name": "r²SCAN, with Löwdin's projections of the states", "program": "our DFT code", "known_error": "In our tests on 61 crystals, our DFT code and VASP agreed within 0.05 eV on a centre and 1 point on a share nine times in ten, but another choice of orbitals often changes a share by 10 to 60% of itself, and typically moves a centre by 0.1 eV, or by 0.3 for an early metal's d and 0.7 for a metal's p."}, "notes": ["Our DFT code projects the states on free atoms' orbitals, made orthogonal by Löwdin's method, and our own script averages over energy, so counts and shares are approximate.", "A shell's centre is the mean energy of the middle 80% of its filled states, over all its element's atoms, and its marks are the means around their 10% and 90% points. Its count includes its share of the bonds, so a formally empty shell has one too.", "What a shell has below the lowest energy that is counted, as in the 2s bands of N, O and F, is left out, so its count can be short.", "Energies are from the valence-band top, and states are counted down to −12 eV, or −17 for Ba 5p and Ge 4s. A shell may have gaps between its marks, so its centre is a mean and needn't be a level. Weight in a distant band can pull a mark far out, and the centre too.", "The shares of the highest filled and the lowest empty state are means over any states that are degenerate with them. Those within 0.3 eV can differ, since a flatter band nearby can outweigh that state.", "The empty d shell of Ba is projected on for the shares, and not for the counts.", "The d shells of Ba and Nd are wide enough to take in part of the neighbours' states, so their weight in the filled states can be too high.", "These states are calculated without spin–orbit coupling, which would split Ba 5p.", "The remaining notes are on the crystal's structure and ground state.", "Nd is calculated as trivalent, with its 4f electrons held in the core, so their moment and levels are left out. Its PAW file is pslibrary's, regenerated with an added f projector that was set by agreement with VASP.", "The gap in r²SCAN is usually too narrow, but the 4f levels that are left out, above all Pr's and Tb's, can really lie inside a wide gap, and make the real one narrower still."], "caution": "Some of these results are doubtful; see the notes after them.", "values": {"filled_shells": {"Ba 5p": {"electrons_per_atom": 5.9, "centre_eV": -9.69, "lower_mark_eV": -9.8, "upper_mark_eV": -8.9}, "Nd 5d": {"electrons_per_atom": 1.1, "centre_eV": -2.09, "lower_mark_eV": -4.4, "upper_mark_eV": -0.7}, "Ge 4s": {"electrons_per_atom": 0.6, "centre_eV": -6.6, "lower_mark_eV": -9.9, "upper_mark_eV": -4.4}, "Ge 4p": {"electrons_per_atom": 1.0, "centre_eV": -3.46, "lower_mark_eV": -5.4, "upper_mark_eV": -1.6}, "O 2p": {"electrons_per_atom": 5.0, "centre_eV": -1.7, "lower_mark_eV": -4.9, "upper_mark_eV": -0.3}}, "shares_within_0.3_eV_of_the_valence_band_top_percent": {"O 2p": 96, "Ba 5d": 1, "Ge 4p": 1, "the rest": 3}, "shares_within_0.3_eV_of_the_conduction_band_bottom_percent": {"Ge 4s": 17, "O 2p": 14, "Ge 4p": 1, "Nd 5d": 1, "the rest": 66}, "shares_of_the_highest_filled_state_percent": {"O 2p": 96, "the rest": 2}, "shares_of_the_lowest_empty_state_percent": {"Ge 4s": 16, "O 2p": 12, "Nd 5d": 1, "Ge 4p": 1, "the rest": 71}}, "structure": {"cell": {"a": 5.876, "b": 11.685, "c": 12.93}, "sites": [["Na", "4a", 0.0664, 0.2187, 0.3858], ["Ba", "4a", 0.107, 0.8845, 0.4184], ["Nd", "4a", 0.1214, 0.5339, 0.3579], ["Ge", "4a", 0.0985, 0.1418, 0.6375], ["Ge", "4a", 0.1023, 0.4124, 0.6163], ["Ge", "4a", 0.1107, 0.7958, 0.6889], ["O", "4a", 0.0031, 0.5114, 0.53], ["O", "4a", 0.0352, 0.5399, 0.9365], ["O", "4a", 0.1117, 0.2712, 0.5606], ["O", "4a", 0.1166, 0.667, 0.7651], ["O", "4a", 0.1195, 0.9024, 0.7888], ["O", "4a", 0.1318, 0.8793, 0.1867], ["O", "4a", 0.1391, 0.5629, 0.1758], ["O", "4a", 0.1356, 0.3023, 0.8829], ["O", "4a", 0.142, 0.1886, 0.1193]], "relaxed_in": "r²SCAN", "starting_structure": "a measured one from the Crystallography Open Database"}, "ground_state": {"method": "r²SCAN", "program": "our DFT code", "energy_above_hull_meV_per_atom": 0, "magnetic_order_without_4f_moments": "none"}, "notes_on_the_results": {"notes": ["The highest energy at which Ba 5p holds most of the states is −9.57 eV, and the next band begins 2.35 eV above that.", "The rest of the states lies in shells that aren't named, such as most elements' outer s, or in no orbital, as between the atoms. At the conduction-band bottom it is so large that the named shells are a poor description. Most metals' empty p shells aren't projected on, so their neighbours' counts and shares take in part of that weight."]}, "run_times": {"this_property": ["Our DFT code, r²SCAN single point with density of states, 2 runs (60 atoms, 45 k-points, 250-point k-mesh for the density of states): 14 min each on 16 vCPUs (Intel Xeon).", "Of these, the runs added for the analysis of the shells (methods run: r²SCAN) used 3.8 vCPU-hours.", "Of these, the runs added for the analysis of the band edges (methods run: r²SCAN) used 3.7 vCPU-hours.", "A calculation may also rest on runs that weren't added for it."]}}